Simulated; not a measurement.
{"formula": "Rh4Pt5Zn", "space_group": "P4/mmm", "property": "orbital make-up of the electronic states", "method": {"name": "r²SCAN, with Löwdin's projections of the states", "program": "our DFT code", "known_error": "In our tests on 61 crystals, our DFT code and VASP agreed within 0.05 eV on a centre and 1 point on a share nine times in ten, but another choice of orbitals often changes a share by 10 to 60% of itself, and typically moves a centre by 0.1 eV, or by 0.3 for an early metal's d and 0.7 for a metal's p."}, "notes": ["Our DFT code projects the states on free atoms' orbitals, made orthogonal by Löwdin's method, and our own script averages over energy, so counts and shares are approximate.", "A shell's centre is the mean energy of the middle 80% of its filled states, over all its element's atoms, and its marks are the means around their 10% and 90% points. Its count includes its share of the bonds, so a formally empty shell has one too.", "In our tests against measurement (in arXiv:1505.05245 and arXiv:2007.11150), r²SCAN put the d states of Zn and Cd 1.6 to 3.2 eV too high.", "Energies are from the Fermi level, and states are counted down to −12 eV, or −17 for Zn 3d. A shell may have gaps between its marks, so its centre is a mean and needn't be a level. Weight in a distant band can pull a mark far out, and the centre too.", "Densities of states are of both spins, and are converged to about 5%, except beside narrow peaks and in dips. Those at the Fermi level are averaged over about 0.1 eV, so beside a steep edge they take in its tail.", "The rest of the states lies in shells that aren't named, such as most elements' outer s, or in no orbital, as between the atoms. Most metals' empty p shells aren't projected on, so their neighbours' counts and shares take in part of that weight.", "These states are calculated without spin–orbit coupling, which would split Pt 5d.", "The remaining notes are on the crystal's structure and ground state.", "The magnetic orders were compared without spin–orbit coupling, which is strong on Rh, and can change which is lowest.", "r²SCAN can give a metal moments that are too large, or that the real one lacks, and can choose the wrong order."], "structure": {"cell": {"a": 2.747, "c": 19.186}, "sites": [["Rh", "2g", 0, 0, 0.1008], ["Rh", "2g", 0, 0, 0.3012], ["Pt", "1c", 0.5, 0.5, 0], ["Pt", "2h", 0.5, 0.5, 0.2011], ["Pt", "2h", 0.5, 0.5, 0.4038], ["Zn", "1b", 0, 0, 0.5]], "relaxed_in": "r²SCAN", "starting_structure": "a calculated one from the Alexandria database"}, "values": {"filled_shells": {"Rh 4d": {"electrons_per_atom": 8.2, "centre_eV": -2.82, "lower_mark_eV": -5.7, "upper_mark_eV": -0.5}, "Pt 5d": {"electrons_per_atom": 8.9, "centre_eV": -3.71, "lower_mark_eV": -6.1, "upper_mark_eV": -1.0}, "Zn 3d": {"electrons_per_atom": 10.0, "centre_eV": -7.38, "lower_mark_eV": -7.9, "upper_mark_eV": -6.1}}, "states_at_the_fermi_level_per_eV_per_atom": 1.25, "mean_states_per_eV_per_atom_in_ranges_from_the_fermi_level": {"−1.5 to 0 eV": 1.14, "−0.3 to 0 eV": 1.11, "0 to 0.3 eV": 1.37, "0 to 1.5 eV": 0.7}, "shares_at_the_fermi_level_percent": {"Rh 4d": 54, "Pt 5d": 41, "the rest": 5}, "states_at_the_fermi_level_per_eV_per_atom_of_its_element": {"Rh 4d": 1.68, "Pt 5d": 1.03, "Zn 3d": 0.015}}, "ground_state": {"method": "r²SCAN", "program": "our DFT code", "energy_above_hull_meV_per_atom": 32, "magnetic_order": "antiferromagnetic"}, "notes_on_the_results": {"notes": ["Within 1.5 eV of the Fermi level the density of states, per eV and atom and averaged over about 0.1 eV, is highest (1.39) at +0.25 eV. Within 1.5 eV of the Fermi level it is lowest (0.26) at the upper end of that range."]}, "run_times": {"this_property": ["Our DFT code, r²SCAN single point with density of states, 2 runs (10 atoms, 2,304-point k-mesh for the density of states, spin-polarised): 98 s (1,083 k-points) and 3.2 min (507 k-points) on 16 vCPUs."]}}